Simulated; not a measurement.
{"formula": "K2Mn2C12O12·2H2O", "space_group": "P2_1/c", "property": "electric field gradients and quadrupole couplings", "method": {"name": "r²SCAN+rVV10", "program": "dft", "known_error": "In our tests on 74 crystals, none a known magnet or with a U, 83 quadrupole couplings lay typically 10% from the measured ones, but small ones can be far off, and in four salts with nearly degenerate d orbitals Fe's Mössbauer splittings were mostly 1.6 to 3 times too large."}, "notes": ["The gradients are for atoms at rest. Vzz is the tensor's principal value of largest size. A coupling is the size of eQVzz/h, for the isotope's tabulated quadrupole moment Q (Stone, IAEA, INDC(NDS)-0833, 2021). A site's number counts its element's sites in the structure's order.", "The gradients are those of the magnetic state, whose order, uneven filling of the orbitals or slight distortion can give a site a gradient or an asymmetry that the structure's symmetry forbids. Where it makes a site's atoms differ, the largest is given. An NQR line leaves out the hyperfine field of that order, which would split it.", "Our tests had no ²H. Where water or a CH₃, NH₃ or NH₄ group turns, a measured coupling is an average, and can be far smaller.", "The remaining notes are on the crystal's structure and ground state.", "Without a U, the gap in r²SCAN+rVV10 of a compound with moments on an open d shell can be several times too narrow.", "r²SCAN+rVV10 can choose the wrong magnetic order, or give one to a crystal that really has none."], "caution": "Some of these results are doubtful; see the notes after them.", "values": {"sites": {"K": {"Vzz_1e21_V_per_m2": 1.02, "asymmetry": 0.68, "isotope": "39K", "quadrupole_coupling_size_MHz": 1.49, "highest_NQR_line_MHz": 0.802}, "Mn": {"Vzz_1e21_V_per_m2": 4.05, "asymmetry": 0.49, "Vzz_axis": "towards a neighbouring O", "isotope": "55Mn", "quadrupole_coupling_size_MHz": 32.3, "highest_NQR_line_MHz": 9.3}, "H1": {"Vzz_1e21_V_per_m2": 3.57, "asymmetry": 0.13, "isotope": "2H", "quadrupole_coupling_size_MHz": 0.247, "highest_NQR_line_MHz": 0.193}, "H2": {"Vzz_1e21_V_per_m2": 4.05, "asymmetry": 0.12, "isotope": "2H", "quadrupole_coupling_size_MHz": 0.28, "highest_NQR_line_MHz": 0.218}, "C1": {"Vzz_1e21_V_per_m2": 2.42, "asymmetry": 0.03}, "C2": {"Vzz_1e21_V_per_m2": 3.65, "asymmetry": 0.31}, "C3": {"Vzz_1e21_V_per_m2": 2.32, "asymmetry": 0.2}, "C4": {"Vzz_1e21_V_per_m2": 2.15, "asymmetry": 0.22}, "C5": {"Vzz_1e21_V_per_m2": 3.75, "asymmetry": 0.26}, "C6": {"Vzz_1e21_V_per_m2": 3.54, "asymmetry": 0.29}, "O1": {"Vzz_1e21_V_per_m2": -13.3, "asymmetry": 0.34, "isotope": "17O", "quadrupole_coupling_size_MHz": 8.23, "highest_NQR_line_MHz": 2.42}, "O2": {"Vzz_1e21_V_per_m2": -10.7, "asymmetry": 0.94, "isotope": "17O", "quadrupole_coupling_size_MHz": 6.63, "highest_NQR_line_MHz": 1.77}, "O3": {"Vzz_1e21_V_per_m2": -12.9, "asymmetry": 0.51, "isotope": "17O", "quadrupole_coupling_size_MHz": 7.96, "highest_NQR_line_MHz": 2.28}, "O4": {"Vzz_1e21_V_per_m2": -13.0, "asymmetry": 0.57, "isotope": "17O", "quadrupole_coupling_size_MHz": 8.07, "highest_NQR_line_MHz": 2.29}, "O5": {"Vzz_1e21_V_per_m2": -13.0, "asymmetry": 0.58, "isotope": "17O", "quadrupole_coupling_size_MHz": 8.04, "highest_NQR_line_MHz": 2.28}, "O6": {"Vzz_1e21_V_per_m2": -14.7, "asymmetry": 0.77, "isotope": "17O", "quadrupole_coupling_size_MHz": 9.11, "highest_NQR_line_MHz": 2.5}, "O7": {"Vzz_1e21_V_per_m2": -12.2, "asymmetry": 0.64, "isotope": "17O", "quadrupole_coupling_size_MHz": 7.53, "highest_NQR_line_MHz": 2.11}}}, "structure": {"cell": {"a": 8.35, "b": 10.812, "c": 9.304, "beta": 118.47}, "sites": [["K", "4e", 0.1154, 0.1747, 0.1237], ["Mn", "4e", 0.4162, 0.5966, 0.6825], ["H", "4e", 0.4156, 0.2478, 0.0244], ["H", "4e", 0.3719, 0.1134, 0.4795], ["C", "4e", 0.0531, 0.5618, 0.9001], ["C", "4e", 0.1166, 0.6166, 0.7874], ["C", "4e", 0.121, 0.0107, 0.6684], ["C", "4e", 0.173, 0.5537, 0.0675], ["C", "4e", 0.2438, 0.0313, 0.8487], ["C", "4e", 0.3444, 0.6287, 0.1328], ["O", "4e", 0.0359, 0.7066, 0.7003], ["O", "4e", 0.2477, 0.5555, 0.7876], ["O", "4e", 0.2047, 0.5222, 0.4478], ["O", "4e", 0.3244, 0.7346, 0.0703], ["O", "4e", 0.373, 0.1073, 0.8872], ["O", "4e", 0.3877, 0.1744, 0.5617], ["O", "4e", 0.4937, 0.5873, 0.2424]], "relaxed_in": "r²SCAN+rVV10", "starting_structure": "a calculated one from the Materials Cloud three-dimensional crystals database, as copied in the data set Massive Atomic Diversity"}, "ground_state": {"method": "r²SCAN+rVV10", "program": "dft", "energy_above_hull_meV_per_atom": 127, "magnetic_order": "antiferromagnetic"}, "notes_on_the_results": {"notes": ["By Löwdin's projections, Mn's d orbitals hold 5.21 electrons, and dxy + dx²−y² − (dxz + dyz)/2 − dz² is +0.02, with z along the axis of Vzz. These counts move charge from anions to cations, so they compare only between sites with like neighbours, and to about 0.03 electron. A positive imbalance makes Vzz more positive, but uneven p orbitals, which aren't counted, often outweigh it.", "Where the asymmetry is near 1, Vzz's sign and axis say little.", "The remaining notes are on the crystal's structure and ground state.", "The crystal's relaxation moved far from the starting structure."]}, "run_times": {"this_property": ["r²SCAN+rVV10 single point with electric field gradients (68 atoms, 60 k-points, spin-polarised): 1.9 min on 16 vCPUs (AMD EPYC).", "r²SCAN+rVV10 single point (68 atoms, 60 k-points, spin-polarised): 6.5 min on 16 vCPUs (Intel Xeon).", "Together these used 2.2 vCPU-hours."]}}